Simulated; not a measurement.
{"formula": "Y4Te3Se2S2", "space_group": "C2/m", "property": "effective masses", "method": {"name": "r²SCAN+rVV10 without spin–orbit coupling or phonons, as the bare bands' conductivity masses, averaged over each edge's carriers at 300 K", "program": "The DFT code and BoltzTraP2 26.3.1", "known_error": "In our tests against HSE06 with spin–orbit coupling, r²SCAN's mean masses were 8% off for the electrons of 12 semiconductors and 13% off for the holes of nine, which were mostly too light."}, "notes": ["A carrier's mass is the harmonic mean over directions.", "The distance to the next band is the least at one k-point, among the states within 0.1 eV of the edge.", "Spin–orbit coupling on its heavy atoms can change the masses markedly.", "Coordinates of k are in the reciprocal axes of the conventional cell.", "The remaining notes are on the crystal's structure and ground state.", "The gap in r²SCAN+rVV10 is typically 20 to 30% too narrow, by our tests."], "values": {"electron_mass_mₑ": 0.48, "electron_masses_by_direction_mₑ": {"at 3° from [10−1]": 0.18, "along b": 1.9, "at 3° from [101]": 3.8}, "electron_density_of_states_mass_mₑ": 0.99, "effective_density_of_conduction_states_at_300_K_per_cm3": 2.5e+19, "conduction_bottom_at": "zone-boundary point k = (0, 0, 0.5)", "distance_to_the_next_conduction_band_eV": 0.72, "hole_mass_mₑ": 1.1, "hole_masses_by_direction_mₑ": {"at 13° from [101]": 0.89, "along b": 1.1, "at 12° from [10−1]": 1.7}, "hole_density_of_states_mass_mₑ": 2.7, "effective_density_of_valence_states_at_300_K_per_cm3": 1.1e+20, "valence_top_at": "near k = (0, 0.39, 0.5)", "distance_to_the_next_valence_band_eV": 0.03}, "structure": {"cell": {"a": 6.864, "b": 13.905, "c": 6.795, "beta": 104.4}, "sites": [["Y", "8j", 0.2355, 0.3406, 0.7526], ["Te", "2a", 0, 0, 0], ["Te", "4i", 0.3761, 0, 0.6346], ["Se", "4h", 0, 0.2037, 0.5], ["S", "4g", 0, 0.2817, 0]], "relaxed_in": "r²SCAN+rVV10", "starting_structure": "a calculated one, made by putting other elements into a structure from the Materials Project or the Crystallography Open Database and relaxing it with the learned potential PET-OMat"}, "ground_state": {"method": "r²SCAN+rVV10", "program": "dft", "energy_above_hull_meV_per_atom": 13, "magnetic_order": "none"}, "run_times": {"this_property": ["r²SCAN+rVV10 single point with band energies, 6 runs (11 atoms, 36 k-points): from 11 s (bands at 63 k-points) to 28 s (bands at 259 k-points) on 16 vCPUs, summing to 95 s.", "r²SCAN+rVV10 single point with band energies (11 atoms, 36 k-points, bands at 1 k-point): 9 s on 4 vCPUs (AMD EPYC).", "BoltzTraP2, band interpolation and Boltzmann transport (11 atoms, 6 bands, 651 irreducible k-points): 26 s on 4 vCPUs (AMD EPYC).", "Together these used 28 vCPU-minutes."]}}